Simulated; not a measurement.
{"formula": "K2TcI2Br4", "space_group": "C2/m", "property": "magnetic ground state among collinear orders", "method": {"name": "r²SCAN+rVV10", "program": "dft", "known_error": "On insulators without a U in our tests, it told rightly whether a magnet has a net moment or is an antiferromagnet in 124 of 135, missed measured ordered moments by 0.4 μB on average, and gave an order to 9 of 22 that really have none. Its competing phases and elements may have used any of our builds. Put on one zero, their energies agreed within 0.13 meV per atom in nine of ten, but about one magnetic run in fifty ended in another state."}, "notes": ["The moments are spins alone, and a site's is that within a sphere whose radius is about 0.4 of its atom's shortest bond. That holds only a third to three quarters of a 4d or 5d ion's spin.", "The values with spin–orbit coupling rest on a further run, with no atom moved and the spins started along c. All the others leave it out.", "Without a U, the gap in r²SCAN+rVV10 of a compound with moments on an open d shell can be several times too narrow.", "With spin–orbit coupling a gap in r²SCAN+rVV10 is usually too narrow, so it needn't be nearer the real one than the gap without."], "caution": "Some of these results are doubtful; see the notes after them.", "structure": {"cell": {"a": 13.023, "b": 7.387, "c": 7.544, "beta": 124.51}, "sites": [["K", "4i", 0.25, 0, 0.7836], ["Tc", "2a", 0, 0, 0], ["I", "4i", 0.2504, 0, 0.3169], ["Br", "8j", 0.0328, 0.2404, 0.7993]], "relaxed_in": "r²SCAN+rVV10", "starting_structure": "a calculated one from the Alexandria database"}, "values": {"magnetic_order": "antiferromagnetic", "kind_of_order_is_decided_in_this_method": true, "net_moment_μB_per_formula_unit": 0.0, "site_moments_μB": {"Tc": [2.21, -2.21], "Br": [0.03, -0.03]}, "with_spin_orbit": {"sizes_of_spin_moments_μB": {"Tc": 2.2}}, "without_it_on_the_same_k_points": {"sizes_of_spin_moments_μB": {"Tc": 2.21}}, "list_of_orders": [{"order": "the ground state's order (spins opposed in none of the Tc–Tc pairs at 7.39 Å, all at 7.49 Å and none at 7.54 Å)", "energy_meV_per_magnetic_atom": -11.0}, {"order": "spins opposed in all of the Tc–Tc pairs at 7.39 Å, half at 7.49 Å and all at 7.54 Å", "energy_meV_per_magnetic_atom": -9.7}, {"order": "spins opposed in all of the Tc–Tc pairs at 7.39 Å, half at 7.49 Å and none at 7.54 Å", "energy_meV_per_magnetic_atom": -8.2}, {"order": "spins opposed in none of the Tc–Tc pairs at 7.39 Å, none at 7.49 Å and all at 7.54 Å", "energy_meV_per_magnetic_atom": -6.9}, {"order": "parallel spins", "energy_meV_per_magnetic_atom": 0}]}, "ground_state": {"method": "r²SCAN+rVV10", "program": "dft", "energy_above_hull_meV_per_atom": 10}, "notes_on_the_results": {"notes": ["By their coarse meshes of k-points, the list's energies can be several meV off.", "Spins are parallel out to 7.39 Å, and opposed in all of the Tc–Tc pairs at 7.49 Å and in none at 7.54 Å. The spins form alternating (100) layers, 5.4 Å apart. With its spins parallel, the net moment is 3.00 μB per formula unit, which counts the spin outside the spheres too.", "This is the lowest state found from seven collinear starts. The list's distances and energies, per Tc, are from rougher runs with fewer k-points, on the structure relaxed from parallel spins. With the full k-points, and relaxed only where that promised a gain, this state lies 10.9 meV per Tc below parallel spins. Relaxing this order promised next to no gain, so its structure is the one to which the parallel start relaxed. The list leaves out further states, from −6.8 up."]}}